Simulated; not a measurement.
{"formula": "NaLa2(CO3)3F", "space_group": "P-6m2", "property": "electric field gradients and quadrupole couplings", "method": {"name": "r²SCAN", "program": "dft", "known_error": "In our tests on 74 crystals, 83 quadrupole couplings of various elements lay typically 10% from the measured ones, and within 25% four times in five, though small ones can be far off."}, "notes": ["The gradients are for atoms at rest. Vzz is the tensor's principal value of largest size. A coupling is the size of eQVzz/h, for the isotope's tabulated quadrupole moment Q (Stone, IAEA, INDC(NDS)-0833, 2021). A site's number counts its element's sites in the structure's order.", "The remaining notes are on the crystal's structure and ground state.", "The gap in r²SCAN is typically 20 to 30% too narrow, by our tests."], "caution": "Some of these results are doubtful; see the notes after them.", "values": {"sites": {"Na": {"Vzz_1e21_V_per_m2": -0.85, "asymmetry": 0.0, "Vzz_axis": "along c", "isotope": "23Na", "quadrupole_coupling_size_MHz": 2.14, "highest_NQR_line_MHz": 1.07}, "La": {"Vzz_1e21_V_per_m2": -5.26, "asymmetry": 0.0, "isotope": "139La", "quadrupole_coupling_size_MHz": 26.2, "highest_NQR_line_MHz": 5.62}, "C1": {"Vzz_1e21_V_per_m2": 3.21, "asymmetry": 0.0}, "C2": {"Vzz_1e21_V_per_m2": 3.04, "asymmetry": 0.0}, "O1": {"Vzz_1e21_V_per_m2": -13.3, "asymmetry": 0.9, "isotope": "17O", "quadrupole_coupling_size_MHz": 8.24, "highest_NQR_line_MHz": 2.22}, "O2": {"Vzz_1e21_V_per_m2": 10.7, "asymmetry": 0.71, "isotope": "17O", "quadrupole_coupling_size_MHz": 6.61, "highest_NQR_line_MHz": 1.83}, "F": {"Vzz_1e21_V_per_m2": 3.47, "asymmetry": 0.0}}}, "structure": {"cell": {"a": 5.099, "c": 8.657}, "sites": [["Na", "1a", 0, 0, 0], ["La", "2h", "1/3", "2/3", 0.2749], ["C", "1b", 0, 0, 0.5], ["C", "2i", "2/3", "1/3", 0.1938], ["O", "3k", 0.1456, 0.8544, 0.5], ["O", "6n", 0.8119, 0.1881, 0.1964], ["F", "1c", "1/3", "2/3", 0]], "relaxed_in": "r²SCAN", "starting_structure": "a calculated one from the Open Quantum Materials Database"}, "ground_state": {"method": "r²SCAN", "program": "dft", "energy_above_hull_meV_per_atom": 0, "magnetic_order": "none"}, "notes_on_the_results": {"notes": ["Where the asymmetry is near 1, Vzz's sign and axis say little."]}, "run_times": {"this_property": ["r²SCAN single point with electric field gradients (16 atoms, 320 k-points): 13 s on 4 vCPUs (AMD EPYC)."]}}